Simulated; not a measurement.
{"subject": "Diffusion of one Zr adatom on bare Si(100), with buckled dimers (p(2×2))", "series": ["Adatoms on bare Si(100), with buckled dimers (p(2×2)), in which the adatom changes", "Zr adatoms on bare faces of compounds and semiconductors, in which the substrate changes"], "substrate": "The cell has H₁₆Si₅₆ and one adatom, in 10.87 × 10.87 Å at 90°, and is 24.7 Å high. The slab was cut from the bulk crystal, with 7 atomic layers and an H-capped back. The lowest 2 layers and their H are held. Its lattice constants are r²SCAN+rVV10's. The p(2×2) buckling stands in for the real face's closely related c(4×2). The clean slab was relaxed in each semilocal method, also from one random shake, which found nothing lower by over 0.02 eV.", "method": {"r²SCAN+rVV10": "Plane-wave PAW in the DFT code, with a cutoff of 510 eV (the middle of a smooth one), 2 × 2 k-points shifted off Γ, Gaussian smearing of 0.01 eV extrapolated to zero, and a dipole correction. Spin is collinear, with a free moment. Each site and saddle is converged to 0.03 eV/Å on DFT's own forces, and each saddle's DFT curvature along its path is negative or nearly zero, unless a doubt says otherwise. Forces had an SCF tolerance of 1e-6 eV an atom, which is looser than the default. Each energy had the default, and the program's search for lower electronic states.", "rev-vdW-DF2": "Converged in the same way in the same cell, with a cutoff of 510 eV. Its points began at r²SCAN+rVV10's, and it had no search of its own for other sites or paths.", "PBEsol": "Converged in the same way in the same cell, with a cutoff of 510 eV. Its points began at r²SCAN+rVV10's, and it had no search of its own for other sites or paths.", "HSE06+D3(BJ)": "Single points on r²SCAN+rVV10's structures, at 510 eV, with the search for lower electronic states. D3 has its published weights, under which its coefficients can jump along a path, so the barriers are HSE06's without it. Only each route's highest saddle was repeated.", "search": "The learned potential PET-MAD-S v1.6.0, corrected to this case's 70 r²SCAN+rVV10 points, proposed the structures. From 17 unlike places it found 2 sites and traced 3 paths between sites. Exchange with the surface's atoms isn't covered. Every energy here is DFT's, but which sites a saddle joins, and the stability of each point in other directions, rest on that corrected potential. Further rounds let routes stop at minima beneath the surface that lie above the lowest site, but DFT converged no lower route, so the sites and routes are the earlier rounds'.", "left_out": "The energies have no zero-point or thermal part, and no spin–orbit coupling. The cell is neutral, and the surface has no defects but those named."}, "known_errors": ["Against 87 measured barriers on flat faces, mostly of metals, r²SCAN+rVV10's median error is 26% (0.08 eV), more often too high than too low, which misses our mark of 20%. Between cases that share an adatom or a substrate and differ by over 0.1 eV, it has the right order in 169 of 186 pairs, with a mean error of 47% of the mean difference. The measurements have errors too, and those of different laboratories sometimes differ severalfold. Only 9 of them aren't on metals (Ge(001), Si(001), TiO2(110), graphene), and there the median error is 31% (0.09 eV), or 26% in PBEsol.", "Against 26 measured adsorption energies of metal atoms, nearly all on metals, r²SCAN+rVV10's median error is 26% (0.53 eV; always guessing the measured median gives 15%), and it binds too strongly in 21. That misses our mark of 10%.", "A harder search from other starts, begun on another potential, was made for 19 random cases of this sort (4 slower ones, on the less symmetric faces above all, had not ended, and may do worse). It changed 1 of 18 barriers by over 0.03 eV (+0.12 eV), and 3 more had a value in only one of the searches. Rearranged structures are only met by chance, and it met one over 0.1 eV below the usual search's lowest in 4 of those cases. In one its lowest site was 0.1 eV (3%) lower.", "Thicker or wider slabs of this sort weren't tried with an adatom."], "meanings": "An adsorption energy is from the clean slab and the free atom, and is negative where the atom binds. A barrier for hopping is the highest saddle on the lowest route that was found from the adatom's lowest site to a copy of it, less that site's energy. A structure counts as rearranged, and not as a site, if an atom of the slab has left its place, or if the adatom lies over 2 Å below where it would touch the slab from above (by covalent radii).", "doubts": ["Some of these results are doubtful; see the notes after them."], "energies_eV": {"barrier for hopping, in the easiest direction": {"r²SCAN+rVV10": 1.854, "rev-vdW-DF2": 1.846, "PBEsol": 1.918, "HSE06": 1.877}, "adsorption energy": {"r²SCAN+rVV10": -6.273, "rev-vdW-DF2": -6.423, "PBEsol": -6.913, "HSE06+D3(BJ)": -6.341}}, "agreement_between_methods": ["The barrier for hopping spans 0.072 eV among these 4 methods, or 4% of their mean size.", "The adsorption energy spans 0.640 eV among these 4 methods, or 10% of their mean size.", "They agree on the sign of each energy that more than one of them gives."], "rates_per_second": {"about": "At 25, 100, 250 and 400 °C, for crossing one copy of that saddle from the site that its barrier counts from, by transition-state theory with no tunnelling or recrossing. The prefactors haven't been checked against measurements, and an error of 0.1 eV in a barrier changes a rate 49-fold at 25 °C and 5.6-fold at 400 °C.", "hopping, in the easiest direction": {"prefactor": "6.2e12, 7.8e12, 1.1e13, 1.4e13 (assumed to be kT/h, so these rates may be tenfold off or more)", "r²SCAN+rVV10": "2.8e-19, 7.1e-13, 1.5e-5, 1.8e-1", "rev-vdW-DF2": "3.9e-19, 9.1e-13, 1.8e-5, 2.1e-1", "PBEsol": "2.4e-20, 9.7e-14, 3.6e-6, 6.1e-2", "HSE06": "1.2e-19, 3.5e-13, 9.0e-6, 1.2e-1", "fastest_over_slowest": "16, 9.4, 4.9, 3.5"}}, "routes_in_r²SCAN+rVV10": {"barrier for hopping, in the easiest direction": "Routes of this height span the whole plane. On the corrected potential one of them has 2 moves, of 3.9 and 3.9 Å, and advances by (5.4, -5.4) Å."}, "sites_and_saddles_in_r²SCAN+rVV10": {"lowest site": {"nearest_neighbours_A": "2 Si at 2.53, 2 Si at 2.55, 2 Si at 2.84", "height_over_the_clean_slab's_outermost_atom_A": 0.7, "most_displaced_atom_of_the_slab": "Si, by 0.71 Å", "adatom's_Bader_charge_e": 1.44, "adatom's_Hirshfeld_moment_muB": 0.0, "highest_filled_and_lowest_empty_level_at_the_sampled_k_points_from_the_vacuum_eV": {"r²SCAN+rVV10": [-4.78, -4.17], "HSE06+D3(BJ)": [-4.95, -3.98]}, "atoms_around_the_adatom_A": "Zr 0.00 0.00 0.00; Si 0.47 2.34 -0.86; Si -0.47 -2.34 -0.86; Si 2.36 0.45 -0.85; Si -2.36 -0.45 -0.85; Si 1.23 -1.23 -2.24; Si -1.23 1.23 -2.24; Si 0.00 0.00 -3.77"}, "saddle of the hop": {"energy_over_the_lowest_site_eV": 1.854, "nearest_neighbours_A": "1 Si at 2.52, 1 Si at 2.60, 1 Si at 2.74", "height_over_the_clean_slab's_outermost_atom_A": 1.17, "most_displaced_atom_of_the_slab": "Si, by 0.41 Å", "adatom's_Bader_charge_e": 1.12, "adatom's_Hirshfeld_moment_muB": 1.12, "cell's_moment_muB": 1.0, "highest_filled_and_lowest_empty_level_at_the_sampled_k_points_from_the_vacuum_eV": {"HSE06+D3(BJ)": [-4.1, -3.75]}, "adatom's_rough_share_of_the_motion_along_the_path": 0.49, "atoms_around_the_adatom_A": "Zr 0.00 0.00 0.00; Si -0.81 -1.80 -1.56; Si 1.97 0.99 -1.39; Si 0.13 0.09 -2.73; Si 1.00 -3.38 -1.12; Si 3.57 -0.63 -1.93"}, "other site 1": {"energy_over_the_lowest_site_eV": 0.109, "nearest_neighbours_A": "2 Si at 2.65, 3 Si at 2.92, 2 Si at 2.93", "height_over_the_clean_slab's_outermost_atom_A": -0.02, "most_displaced_atom_of_the_slab": "Si, by 0.87 Å", "adatom's_Bader_charge_e": 1.56, "adatom's_Hirshfeld_moment_muB": 0.01, "highest_filled_and_lowest_empty_level_at_the_sampled_k_points_from_the_vacuum_eV": {"r²SCAN+rVV10": [-4.96, -4.39]}, "atoms_around_the_adatom_A": "Zr 0.00 0.00 0.00; Si 1.44 -1.44 -1.70; Si -1.44 1.44 -1.70; Si 0.31 -2.90 -0.13; Si 0.00 0.00 -2.92; Si -2.90 0.31 -0.13; Si 2.91 -0.30 -0.13; Si -0.31 2.91 -0.13"}}, "clean_surface": {"band_edges_on_a_Γ_centred_2x2_mesh_from_the_vacuum_eV": {"r²SCAN+rVV10": [-5.36, -4.98], "HSE06+D3(BJ)": [-5.52, -4.79]}, "the_same_at_the_k_points_of_the_adatom's_runs,_which_can_miss_the_edges": {"r²SCAN+rVV10": [-5.35, -4.9], "HSE06+D3(BJ)": [-5.51, -4.7]}}, "free_atom": {"moment_muB": {"r²SCAN+rVV10": 4.0, "rev-vdW-DF2": 2.0, "PBEsol": 4.0, "HSE06+D3(BJ)": 4.0}, "note": "Each is that method's lowest state, while the real atom has 2 unpaired electrons (by ASE's table)."}, "notes_on_the_results": {"doubts": ["On the corrected potential, an endless route that avoids the lowest site has its top above that site by only 1.08 eV in r²SCAN+rVV10. So diffusion over long distances may need less than the barrier here, which includes leaving that site.", "For the other site 1, the program warned in r²SCAN+rVV10 of cancelled moments.", "In r²SCAN+rVV10 the saddle of the hop has partly filled or nearly touching levels, so the energy and moment there may depend on the cell and the k-mesh, and no polaron was sought.", "For the saddle of the hop, the program warned in HSE06+D3(BJ) of changed filling.", "For the lowest site, saddle of the hop and clean slab, the program warned in HSE06+D3(BJ) that D3's coefficients switch near this geometry, which affects the adsorption energy.", "In rev-vdW-DF2 and HSE06+D3(BJ) the spin differs between a site and its saddle. The barrier assumes that it changes freely, and a crossing of the two states elsewhere on the path could lie higher."]}, "run_times": ["r²SCAN+rVV10 relaxation of a clean slab (72 atoms): 61 s on 16 vCPUs (AMD EPYC).", "search for sites and paths on the learned potential PET-MAD-S v1.6.0 (73 atoms): 320 s on 8 vCPUs (AMD EPYC).", "r²SCAN+rVV10 single points that steer the search in the DFT code, 14 runs (73 atoms): 60 to 385 s each on 16 vCPUs (AMD EPYC, AMD EPYC 9755, Intel Xeon).", "search for sites and paths on the learned potential PET-MAD-S v1.6.0, corrected to the DFT points so far, 4 runs (73 atoms): 152 to 2,641 s each on 8 vCPUs (AMD EPYC).", "r²SCAN+rVV10 points that settle a minimum, and its search for lower states, in the DFT code, 5 runs (73 atoms): 348 to 788 s each on 16 vCPUs (Intel Xeon).", "r²SCAN+rVV10 points that settle a saddle, and its search for lower states, in the DFT code, 3 runs (73 atoms): 220 to 945 s each on 16 vCPUs (AMD EPYC, Intel Xeon).", "search for sites and paths on the learned potential PET-MAD-S v1.6.0, corrected to the DFT points so far, 3 runs (73 atoms): 289 to 1,800 s each on 16 vCPUs (AMD EPYC).", "r²SCAN+rVV10 single point of a clean slab, with the search for lower states, in the DFT code (72 atoms): 67 s on 16 vCPUs (AMD EPYC).", "r²SCAN+rVV10 states of a free atom in the DFT code (1 atoms): 112 s on 8 vCPUs (AMD EPYC).", "r²SCAN+rVV10 single point of a clean slab, for its band edges, in the DFT code (72 atoms): 7 s on one H100.", "rev-vdW-DF2 relaxation of a clean slab, 2 runs (72 atoms): 26 to 85 s each on 16 vCPUs (AMD EPYC).", "rev-vdW-DF2 single point of a clean slab, with the search for lower states, in the DFT code (72 atoms): 47 s on 16 vCPUs (AMD EPYC).", "rev-vdW-DF2 states of a free atom in the DFT code (1 atoms): 83 s on 8 vCPUs (AMD EPYC).", "rev-vdW-DF2 points that settle a minimum, and its search for lower states, in the DFT code, 2 runs (73 atoms): 119 to 277 s each on 16 vCPUs (AMD EPYC, Intel Xeon).", "rev-vdW-DF2 points that settle a saddle, and its search for lower states, in the DFT code (73 atoms): 457 s on 16 vCPUs (Intel Xeon).", "PBEsol relaxation of a clean slab, 2 runs (72 atoms): 13 to 61 s each on 16 vCPUs (AMD EPYC).", "PBEsol single point of a clean slab, with the search for lower states, in the DFT code (72 atoms): 36 s on 16 vCPUs (AMD EPYC).", "PBEsol states of a free atom in the DFT code (1 atoms): 55 s on 8 vCPUs (AMD EPYC).", "PBEsol points that settle a minimum, and its search for lower states, in the DFT code, 2 runs (73 atoms): 157 to 292 s each on 16 vCPUs (AMD EPYC, Intel Xeon).", "PBEsol points that settle a saddle, and its search for lower states, in the DFT code (73 atoms): 504 s on 16 vCPUs (Intel Xeon).", "HSE06+D3(BJ) single point of a clean slab, with the search for lower states, in the DFT code (72 atoms): 26 s on one H100.", "HSE06+D3(BJ) states of a free atom in the DFT code (1 atoms): 553 s on 8 vCPUs (Intel Xeon).", "HSE06+D3(BJ) single point of a clean slab, for its band edges, in the DFT code (72 atoms): 10 s on one H100.", "HSE06+D3(BJ) single points, with the search for lower states, in the DFT code (73 atoms): 46 s on one H100."]}